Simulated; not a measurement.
{"formula": "Hf2SnC", "space_group": "P6_3/mmc", "property": "relaxed structure and ground state", "method": {"name": "SCAN", "program": "VASP 6.6.1", "in_general": "The crystal is relaxed with density functional theory in VASP, a plane-wave PAW code, using SCAN, a meta-GGA functional, with spin. DFT starts from a learned potential's guess (PET-MAD or PET-OMat) where that lies near the starting structure, and from the starting structure too where the guess goes far. A few collinear magnetic orders are tried wherever a moment survives, and the relaxation keeps the starting symmetry unless such an order lowers it. All this is at 0 K, for perfectly ordered crystals, without zero-point energy, spin–orbit coupling, a Hubbard U or long-range dispersion forces. VASP gives the energies, forces and stresses, and our own optimiser moves the atoms and the cell, with the stress corrected for the finite cutoff."}, "values": {"volume_Å3_per_atom": 17.03, "density_g_per_cm3": 11.89, "formation_energy_eV_per_atom": -0.816, "band_gap_eV": 0.0, "magnetic_order": "none"}, "structure": {"cell": {"a": 3.322, "c": 14.263}, "sites": [["Hf", "4f", "1/3", "2/3", 0.5852], ["Sn", "2c", "1/3", "2/3", 0.25], ["C", "2a", 0, 0, 0]], "relaxed_in": "SCAN", "starting_structure": "a calculated one from the Materials Project", "before_relaxation": {"space_group": "P6_3/mmc", "cell": {"a": 3.327, "c": 14.416}, "sites": [["Hf", "4f", "1/3", "2/3", 0.5844], ["Sn", "2c", "1/3", "2/3", 0.25], ["C", "2a", 0, 0, 0]]}}, "notes_on_the_results": {"notes": ["Relaxed Hf₂SnC: space group P6_3/mmc, 8 atoms in the primitive cell, 17.03 Å³ per atom, 11.89 g/cm³", "Neighbours: Hf has 3 C at 2.27 Å, 3 Sn at 3.03 Å and 9 Hf (3 at 3.10 and 6 at 3.32 Å). Sn has 6 Hf at 3.03 Å and 6 Sn at 3.32 Å [anticuboctahedron]. C has 6 Hf at 2.27 Å [CHf₆ octahedron, angles 86 to 94°].", "Formation energy: −0.816 eV per atom, from hcp Hf (space group P6_3/mmc), grey Sn (space group Fd-3m) and graphite (space group P6_3/mmc).", "Magnetism: no moments. No lower state came from starting with parallel spins.", "Band gap (SCAN): none, so it is a metal. The density of states at the Fermi level, averaged over about 0.1 eV, is 0.34 per eV per atom."]}, "run_times": {"this_calculation": ["VASP, SCAN single point, 4 runs (8 atoms): from 2.9 min (300 k-points, light settings) to 11 min (300 k-points, spin-polarised, light settings) on 4 vCPUs (AMD EPYC), summing to 23 min.", "The learned potential PET-OMat, finite-difference Hessian to precondition DFT's relaxation, 2 runs (8 atoms): 10 to 14 s each on 4 vCPUs.", "VASP, SCAN relaxation (8 atoms, 162 k-points, 3 steps): 10 min on 4 vCPUs (AMD EPYC).", "VASP, SCAN relaxation (8 atoms, 432 k-points, 4 steps): 6.9 min on 16 vCPUs (AMD EPYC).", "VASP, SCAN single point with band energies (8 atoms, 432 k-points, bands at 96 k-points): 3.8 min on 16 vCPUs (AMD EPYC).", "Together these used 5.1 vCPU-hours."]}}